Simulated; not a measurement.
{"formula": "CsMnInBr4", "space_group": "P2_1/m", "property": "orbital make-up of the electronic states", "method": {"name": "r²SCAN+U+rVV10 (U = 1.7 eV on Mn), with Löwdin's projections of the states", "program": "our DFT code", "known_error": "In our tests on eleven compounds of Cr to Ni, VASP's U, which acts on other orbitals than our DFT code's, gave the d states 1 to 9 points more of the valence edge, in one made the lowest empty state another band's, and moved the d states' centre up by up to 0.4 eV and the anion's p down by up to 0.6 in the five where those were compared, while another choice of orbitals often changes a share by 10 to 60% of itself."}, "notes": ["Our DFT code projects the states on free atoms' orbitals, made orthogonal by Löwdin's method, and our own script averages over energy, so counts and shares are approximate.", "A shell's centre is the mean energy of the middle 80% of its filled states, over all its element's atoms, and its marks are the means around their 10% and 90% points. Its count includes its share of the bonds, so a formally empty shell has one too.", "Energies are from the valence-band top, and states are counted down to −12 eV, or −17 for Cs 5p, In 5s, In 5p and Br 4p. A shell may have gaps between its marks, so its centre is a mean and needn't be a level. Weight in a distant band can pull a mark far out, and the centre too.", "The U lowers the filled states of the shell that it acts on and raises the empty ones, so these figures depend on its size.", "The shares of the highest filled and the lowest empty state are means over any states that are degenerate with them. Those within 0.3 eV can differ, since a flatter band nearby can outweigh that state.", "The rest of the states lies in shells that aren't named, such as most elements' outer s, or in no orbital, as between the atoms. Most metals' empty p shells aren't projected on, so their neighbours' counts and shares take in part of that weight.", "The empty d shell of Cs isn't projected on, so the other atoms' shares take in part of that weight.", "These states are calculated without spin–orbit coupling, which would split Br 4p, Cs 5p and In 5p.", "The remaining notes are on the crystal's structure and ground state.", "In our tests on five chlorides and bromides, the gap in r²SCAN with a U was up to 1.5 eV too narrow.", "r²SCAN+U+rVV10 can choose the wrong magnetic order, or give one to a crystal that really has none."], "caution": "The crystal's structure or ground state is in some doubt; see the notes after the results.", "structure": {"cell": {"a": 6.508, "b": 7.603, "c": 10.812, "beta": 115}, "sites": [["Cs", "2e", 0.1828, 0.25, 0.4146], ["Mn", "2e", 0.6861, 0.25, 0.7984], ["In", "2e", 0.3514, 0.25, 1.0055], ["Br", "2e", 0.8685, 0.25, 0.6386], ["Br", "2e", 0.9092, 0.25, 0.0535], ["Br", "4f", 0.5643, 0.0166, 0.2638]], "relaxed_in": "r²SCAN+U+rVV10 (U = 1.7 eV on Mn)", "starting_structure": "a calculated one from the Alexandria database"}, "values": {"filled_shells": {"Cs 5p": {"electrons_per_atom": 6.0, "centre_eV": -7.65, "lower_mark_eV": -7.7, "upper_mark_eV": -7.6}, "Mn 3d": {"electrons_per_atom": 5.2, "centre_eV": -3.59, "lower_mark_eV": -4.4, "upper_mark_eV": -1.4}, "In 5s": {"electrons_per_atom": 1.9, "centre_eV": -2.4, "lower_mark_eV": -4.7, "upper_mark_eV": -0.3}, "In 5p": {"electrons_per_atom": 0.9, "centre_eV": null, "lower_mark_eV": null, "upper_mark_eV": -1.2}, "Br 4p": {"electrons_per_atom": 5.6, "centre_eV": -2.3, "lower_mark_eV": -4.0, "upper_mark_eV": -1.1}}, "shares_within_0.3_eV_of_the_valence_band_top_percent": {"Br 4p": 49, "In 5s": 44, "In 5p": 4, "Mn 3d": 1, "the rest": 1}, "shares_within_0.3_eV_of_the_conduction_band_bottom_percent": {"In 5p": 73, "Br 4p": 11, "Mn 3d": 7, "the rest": 9}, "shares_of_the_highest_filled_state_percent": {"Br 4p": 53, "In 5s": 41, "In 5p": 3, "Mn 3d": 1, "the rest": 1}, "shares_of_the_lowest_empty_state_percent": {"In 5p": 78, "Br 4p": 10, "Mn 3d": 3, "the rest": 9}}, "ground_state": {"method": "r²SCAN+U+rVV10", "program": "our DFT code", "energy_above_hull_meV_per_atom": 57, "magnetic_order": "antiferromagnetic"}, "notes_on_the_results": {"notes": ["Part of In 5p lies far down, among the s bands, which pull its lower mark down to −14.7 eV, and can pull its centre too, which comes out at −4.32 eV, so neither is given as a value.", "The highest energy at which Cs 5p holds most of the states is −7.53 eV, and the next band begins 2.60 eV above that.", "The remaining notes are on the crystal's structure and ground state.", "The crystal's relaxation moved far from the starting structure."]}, "run_times": {"this_property": ["Our DFT code, r²SCAN+U+rVV10 single point with density of states (14 atoms, 48 k-points, 432-point k-mesh for the density of states, spin-polarised): 4.9 min on 16 vCPUs (Intel Xeon)."]}}